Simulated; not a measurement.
{"formula": "BaSi2P2", "space_group": "P4_2mc", "property": "electronic permittivity and Born charges", "method": {"name": "HSE06 perturbation theory, with the ions held, on the structure from r²SCAN", "program": "dft", "known_error": "In our tests of HSE06 on 19 crystals without moments, the electronic permittivity was typically 2% from the measured one, and at worst 35% too low."}, "notes": ["The indices and the reflectance, at normal incidence, hold well below the gap and above the vibrations, and the polarisability is by Clausius and Mossotti's relation. A single permittivity is a mean over directions, and the single index and the reflectance follow from the mean electronic permittivity. The principal indices are listed lowest first, and the birefringence is their spread.", "Tensors have x along a and y in the plane of a and b, and a Born tensor is that of the atom at its site's listed position, with a row for each direction of the field. An element's sites are numbered in the structure's order.", "The structure's stability wasn't tested in HSE06."], "caution": "Some of these results are doubtful; see the notes after them.", "values": {"electronic_permittivity": 9.14, "refractive_index": 3.02, "principal_refractive_indices": [2.938, 3.066, 3.066], "birefringence": 0.127, "reflectance_below_the_gap": 0.253, "electronic_polarisability_Å3_per_formula_unit": 20.5, "electronic_permittivity_tensor": [[9.4, 0, 0], [0, 9.4, 0], [0, 0, 8.63]], "born_charges_e": [{"site": "Ba1", "mean": 3.27, "tensor": [[3.35, 0, 0], [0, 3.56, 0], [0, 0, 2.89]]}, {"site": "Ba2", "mean": 2.86, "tensor": [[3.47, 0, 0], [0, 1.97, 0], [0, 0, 3.14]]}, {"site": "Si1", "mean": 0.94, "tensor": [[0.93, 0, 0.21], [0, 0.92, 0], [0.05, 0, 0.98]]}, {"site": "Si2", "mean": 1.04, "tensor": [[0.08, 0, -0.36], [0, 2.17, 0], [0.42, 0, 0.89]]}, {"site": "P", "mean": -2.53, "tensor": [[-2.8, -0.36, -0.36], [-0.07, -2.33, 0.12], [-0.19, 0.11, -2.44]]}]}, "structure": {"cell": {"a": 7.509, "c": 8.347}, "sites": [["Ba", "2a", 0, 0, 0], ["Ba", "2c", 0, 0.5, 0.0302], ["Si", "4e", 0.1671, 0.5, 0.6136], ["Si", "4e", 0.3347, 0.5, 0.3704], ["P", "8f", 0.2382, 0.257, 0.7578]], "relaxed_in": "r²SCAN", "starting_structure": "a guess, made by putting other elements into another crystal's structure, and relaxing or resizing it with learned potentials"}, "ground_state": {"method": "r²SCAN", "program": "dft", "energy_above_hull_meV_per_atom": 0, "magnetic_order": "none"}, "notes_on_the_results": {"notes": ["Those differ slightly, which adds to the error of any difference between the runs, and can by itself fail a check.", "The field's k-mesh was a little too coarse. So HSE06's response is corrected by two thirds of the change that r²SCAN shows from that mesh to a converged one, since HSE06's electronic permittivity changed by about that share in our tests. Uncorrected, the mean electronic permittivity is 8.94.", "Where the gap without exact exchange is narrow or closed, as it is here, HSE06's electronic permittivity can be far off.", "The remaining notes are on the crystal's structure and ground state.", "At its size, the gap in r²SCAN is typically 20 to 40% too narrow, by our tests, and can be under half the real one."]}, "run_times": {"this_property": ["HSE06 single point (20 atoms, 3×3×3 k-mesh): 25 s on 16 vCPUs (AMD EPYC).", "HSE06 DFPT permittivity and Born charges with their ground state (20 atoms, 3×3×3 k-mesh): 8.9 min on 32 vCPUs (AMD EPYC).", "r²SCAN DFPT permittivity and Born charges with their ground state (20 atoms, 3×3×3 k-mesh): 54 s on 16 vCPUs (AMD EPYC).", "r²SCAN DFPT permittivity and Born charges with their ground state (20 atoms, 48 k-points, further k-points of its own for the field's response): 55 s on 16 vCPUs (AMD EPYC).", "Together these used 5.3 vCPU-hours."]}}